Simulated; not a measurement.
{"formula": "K8SnP4", "space_group": "Fd-3m", "property": "relaxed structure and formation energy", "method": {"name": "r²SCAN+rVV10", "program": "dft"}, "notes": ["A learned potential took the relaxation's first steps, and DFT finished it. No distortion of lower symmetry was looked for, except any that an order of spins or orbitals brings, so the crystal may be unstable against one.", "The values with spin–orbit coupling rest on a further run, with no atom moved. All the others leave it out.", "The hull is built from a list of measured and predicted phases of these elements, in the same method. Most of those were relaxed by a learned potential and then loosely by DFT, which in a few left the potential's cell as it was.", "A label such as K1 counts that element's sites, in the structure's order.", "The formation energy is relative to bcc K, grey Sn and black P (measured enthalpies usually start from red P or else from white P, which lies higher).", "Our list of phases has no other structure of this formula, so none was compared."], "caution": "Some of these results are doubtful; see the notes after them.", "structure": {"origin_choice": 2, "cell": {"a": 15.038}, "sites": [["K", "16c", 0, 0, 0], ["K", "48f", 0.3998, 0.125, 0.125], ["Sn", "8a", 0.125, 0.125, 0.125], ["P", "32e", 0.2252, 0.2252, 0.2252]], "relaxed_in": "r²SCAN+rVV10", "before_relaxation": {"source": "a guess, made by putting other elements into another crystal's structure, and relaxing or resizing it with learned potentials", "space_group": "Fd-3m", "origin_choice": 2, "cell": {"a": 15.14}, "sites": [["K", "16c", 0, 0, 0], ["K", "48f", 0.4003, 0.125, 0.125], ["Sn", "8a", 0.125, 0.125, 0.125], ["P", "32e", 0.2246, 0.2246, 0.2246]]}}, "values": {"formation_energy_eV_per_atom": -0.484, "energy_above_hull_meV_per_atom": 0, "cohesive_energy_eV_per_atom": 2.41, "band_gap_eV": 0.46, "gap_is_direct": true, "least_direct_gap_eV": 0.46, "density_g_per_cm3": 2.17, "volume_Å3_per_atom": 32.7, "magnetic_order": "none", "formation_energy_with_spin_orbit_eV_per_atom": -0.483, "band_gap_with_spin_orbit_eV": 0.45, "least_direct_gap_with_spin_orbit_eV": 0.45, "dimensions_of_bonding": 3, "is_polar": false, "nearest_neighbours_Å": {"Sn–P": 2.61, "K–Sn": 3.26, "K–P": 3.38}, "neighbours": {"K1": "2 Sn at 3.26 Å, 6 P at 3.43 Å and 6 K at 3.48 Å [KP₆ octahedron, angles 77 to 103°]", "K2": "4 P at 3.38 Å and 2 K at 3.48 Å [KP₄, with angles of 78, 105 and 141°]", "Sn": "4 P at 2.61 Å and 4 K at 3.26 Å [SnP₄ tetrahedron]", "P": "1 Sn at 2.61 Å and 9 K (6 at 3.38 and 3 at 3.43 Å)"}, "lowest_mixture_of_other_formulas": [{"formula": "K5SnP3", "space_group": "P2_1/c", "share_of_atoms": 0.692, "formation_energy_eV_per_atom": -0.513, "structure_is_by_analogy": true}, {"formula": "K3P", "space_group": "P6_3/mmc", "share_of_atoms": 0.308, "formation_energy_eV_per_atom": -0.36, "structure_is_from": "the Materials Project"}], "energy_above_that_mixture_meV_per_atom": -18}, "notes_on_the_results": {"notes": ["With a gap as narrow as this crystal's, r²SCAN+rVV10 can put the wrong valley lowest, as it does in Ge.", "The relaxed crystal is itself among the listed phases, one built by analogy with a form of K₈SnSb₄.", "No moments survive from a start with parallel spins.", "The band gap is direct, at Γ.", "In r²SCAN+rVV10, a gap as narrow as this crystal's is often half the real one, or less."], "on_the_method": {"known_error": "On compounds with a large volume per atom in our tests, it missed measured formation enthalpies by 0.06 eV per atom and volumes by 1.7% on average. Its competing phases and elements may have used any of our builds. Put on one zero, their energies agreed within 0.13 meV per atom in nine of ten, but about one magnetic run in fifty ended in another state."}}, "run_times": {"relaxation_and_ground_state": ["The learned potential PET-MAD, first guess at the structure, which DFT may not use (26 atoms): 9 s on 4 vCPUs (Intel Xeon).", "r²SCAN+rVV10 single point, 2 runs (26 atoms, 16 k-points): 14 s and 26 s (spin-polarised) on 4 vCPUs (Intel Xeon).", "r²SCAN+rVV10 single point (26 atoms, 4×4×4 k-mesh): 8 s on 16 vCPUs (Intel Xeon).", "r²SCAN+rVV10 relaxation (26 atoms, 3×3×3 k-mesh, 4 steps): 10 s on 16 vCPUs (Intel Xeon).", "r²SCAN+rVV10 single point with band energies (26 atoms, 3×3×3 k-mesh, bands at 22 k-points): 15 s on 16 vCPUs (Intel Xeon).", "r²SCAN+rVV10 single point with band energies (26 atoms, 3×3×3 k-mesh, bands at 2 k-points): 17 s on 4 vCPUs (Intel Xeon).", "r²SCAN+rVV10+SOC single point with band energies (26 atoms, 16 k-points, bands at 6 k-points): 16 s on 16 vCPUs (Intel Xeon).", "Together these used 17 vCPU-minutes."]}}